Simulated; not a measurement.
{"formula": "Fr2ZnPb", "space_group": "Cmcm", "property": "relaxed structure and formation energy", "method": {"name": "r²SCAN", "program": "our DFT code", "known_error": "On alloys and other crystals with few anions or none in our tests, it missed measured formation enthalpies by 0.05 eV per atom and volumes by 1.5% on average."}, "notes": ["A learned potential took the relaxation's first steps, and DFT finished it. No distortion of lower symmetry was looked for, except any that an order of spins or orbitals brings, so the crystal may be unstable against one.", "The values with spin–orbit coupling rest on a further run, with no atom moved. All the others leave it out. In our tests on six compounds, our DFT code and VASP differed by 0.01 eV per atom on average in the coupling's effect on the formation energy.", "The hull is built from a list of measured and predicted phases of these elements, in the same method. Most of those were relaxed by a learned potential and then loosely by DFT, which in a few left the potential's cell as it was.", "Our list of phases has no other structure of this formula, so none was compared.", "Nearly all the compounds of Fr from which the hull is built are copies of like elements' compounds, so a missing competing phase is likelier than usual.", "Francium has no stable isotope, so this crystal is radioactive.", "Its two gaps alone don't show whether spin–orbit coupling has inverted the bands.", "Without spin–orbit coupling, the gap in r²SCAN of a compound of Pb, Bi or Po can be far wider than the real one, as it is in PbTe and Bi₂Te₃."], "caution": "Some of these results are doubtful; see the notes after them.", "values": {"formation_energy_eV_per_atom": -0.179, "energy_above_hull_meV_per_atom": 2, "band_gap_eV": 0.22, "gap_is_direct": true, "least_direct_gap_eV": 0.22, "density_g_per_cm3": 6.3, "volume_Å3_per_atom": 47.37, "magnetic_order": "none", "formation_energy_with_spin_orbit_eV_per_atom": -0.196, "band_gap_with_spin_orbit_eV": 0.26, "least_direct_gap_with_spin_orbit_eV": 0.37, "dimensions_of_bonding": 3, "is_polar": false, "nearest_neighbours_Å": {"Zn–Pb": 2.66, "Fr–Zn": 3.93}, "neighbours": {"Fr": "2 Zn at 3.93 Å, 7 Fr at 4.12 to 4.68 Å and 4 Pb (1 at 4.18, 1 at 4.19 and 2 at 4.27 Å)", "Zn": "2 Pb at 2.66 Å (180° apart), 2 Zn at 3.64 Å and 4 Fr at 3.93 Å", "Pb": "2 Zn at 2.66 Å (87° apart) and 8 Fr (2 at 4.18, 2 at 4.19 and 4 at 4.27 Å)"}, "lowest_mixture_of_other_formulas": [{"formula": "FrPb", "space_group": "I4_1/acd", "share_of_atoms": 0.5, "formation_energy_eV_per_atom": -0.351, "structure_is_by_analogy": true}, {"formula": "FrZn3", "space_group": "R-3m", "share_of_atoms": 0.333, "formation_energy_eV_per_atom": -0.016, "structure_is_by_analogy": true}, {"formula": "Fr", "share_of_atoms": 0.167}], "energy_above_that_mixture_meV_per_atom": 2}, "structure": {"cell": {"a": 12.419, "b": 8.379, "c": 7.283}, "sites": [["Fr", "8g", 0.1658, 0.3352, 0.25], ["Zn", "4a", 0, 0, 0], ["Pb", "4c", 0, 0.7692, 0.25]], "relaxed_in": "r²SCAN", "before_relaxation": {"source": "a guess, made by putting other elements into another crystal's structure, with its cell estimated from like compounds, by learned potentials and a fit to DFT's volumes", "space_group": "Cmcm", "cell": {"a": 12.381, "b": 8.588, "c": 7.357}, "sites": [["Fr", "8g", 0.1648, 0.3396, 0.25], ["Zn", "4a", 0, 0, 0], ["Pb", "4c", 0, 0.7711, 0.25]]}}, "notes_on_the_results": {"notes": ["With a gap as narrow as this crystal's, r²SCAN can put the wrong valley lowest, as it does in Ge.", "The formation energy is relative to bcc Fr (a calculated form, as the solid has never been made), hcp Zn and fcc Pb.", "The relaxed crystal is itself among the listed phases, one built by analogy with a form of Cs₂ZnPb.", "No moments survive from a start with parallel spins.", "The band gap is direct, at Γ."]}, "run_times": {"relaxation_and_ground_state": ["The learned potential PET-MAD, first guess at the structure, which DFT may not use (8 atoms): 7 s on 4 vCPUs (AMD EPYC).", "Our DFT code, r²SCAN single point, 5 runs (8 atoms): from 9 s (36 k-points, light settings) to 44 s (3×3×3 k-mesh, spin-polarised) on 4 vCPUs (Intel Xeon), summing to 2.0 min.", "Our DFT code, r²SCAN relaxation (8 atoms, 48 k-points, 7 steps): 1.8 min on 4 vCPUs (Intel Xeon).", "Our DFT code, r²SCAN relaxation (8 atoms, 5×5×5 k-mesh, 3 steps): 25 s on 16 vCPUs (Intel Xeon).", "Our DFT code, r²SCAN single point with band energies (8 atoms, 72 k-points, bands at 76 k-points): 20 s on 16 vCPUs (Intel Xeon).", "Our DFT code, r²SCAN single point with band energies (8 atoms, 72 k-points, bands at 14 k-points): 20 s on 4 vCPUs (Intel Xeon).", "Our DFT code, r²SCAN+SOC single point with band energies, 2 runs (8 atoms, 36 k-points): 56 s (bands at 11 k-points) and 7.4 min (with a search for the band edges over many further k-points) on 16 vCPUs (Intel Xeon).", "Together these used 2.7 vCPU-hours."]}}